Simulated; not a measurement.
{"formula": "ScTi2Pd3", "space_group": "Cmmm", "property": "electric field gradients and quadrupole couplings", "method": {"name": "r²SCAN", "program": "our DFT code", "known_error": "In our tests on 74 crystals, none a known magnet or with a U, 83 quadrupole couplings lay typically 10% from the measured ones, but small ones can be far off, and in four salts with nearly degenerate d orbitals Fe's Mössbauer splittings were mostly 1.6 to 3 times too large."}, "notes": ["The gradients are for atoms at rest. Vzz is the tensor's principal value of largest size. A coupling is the size of eQVzz/h, for the isotope's tabulated quadrupole moment Q (Stone, IAEA, INDC(NDS)-0833, 2021). A site's number counts its element's sites in the structure's order.", "The gradients are those of the magnetic state, whose order, uneven filling of the orbitals or slight distortion can give a site a gradient or an asymmetry that the structure's symmetry forbids. Where it makes a site's atoms differ, the largest is given. An NQR line leaves out the hyperfine field of that order, which would split it.", "The remaining notes are on the crystal's structure and ground state.", "r²SCAN can give a metal moments that are too large, or that the real one lacks, and can choose the wrong order."], "caution": "Some of these results are doubtful; see the notes after them.", "values": {"sites": {"Sc": {"Vzz_1e21_V_per_m2": -1.22, "asymmetry": 0.97, "Vzz_axis": "along c", "isotope": "45Sc", "quadrupole_coupling_size_MHz": 6.5, "highest_NQR_line_MHz": 1.25}, "Ti1": {"Vzz_1e21_V_per_m2": -2.13, "asymmetry": 0.44, "isotope": "49Ti", "quadrupole_coupling_size_MHz": 12.7, "highest_NQR_line_MHz": 2.68}, "Ti2": {"Vzz_1e21_V_per_m2": -1.63, "asymmetry": 0.67, "isotope": "49Ti", "quadrupole_coupling_size_MHz": 9.74, "highest_NQR_line_MHz": 1.99}, "Ti3": {"Vzz_1e21_V_per_m2": 2.05, "asymmetry": 0.42, "isotope": "49Ti", "quadrupole_coupling_size_MHz": 12.2, "highest_NQR_line_MHz": 2.58}, "Pd1": {"Vzz_1e21_V_per_m2": -3.42, "asymmetry": 0.5, "isotope": "105Pd", "quadrupole_coupling_size_MHz": 54.7, "highest_NQR_line_MHz": 15.7}, "Pd2": {"Vzz_1e21_V_per_m2": -1.79, "asymmetry": 0.98, "isotope": "105Pd", "quadrupole_coupling_size_MHz": 28.5, "highest_NQR_line_MHz": 7.57}}}, "structure": {"cell": {"a": 4.38, "b": 13.194, "c": 6.86}, "sites": [["Sc", "4i", 0, 0.3406, 0], ["Ti", "2a", 0, 0, 0], ["Ti", "2d", 0, 0, 0.5], ["Ti", "4j", 0, 0.3257, 0.5], ["Pd", "4l", 0, 0.5, 0.2845], ["Pd", "8n", 0, 0.1592, 0.2609]], "relaxed_in": "r²SCAN", "starting_structure": "a calculated one from the Alexandria database"}, "ground_state": {"method": "r²SCAN", "program": "our DFT code", "energy_above_hull_meV_per_atom": 71, "magnetic_order": "ferrimagnetic"}, "notes_on_the_results": {"notes": ["The gradient at Pd1 and Pd2 is what is left of large parts that cancel. In our repeats of gradients over 0.3 × 10²¹ V/m² that passed our other checks, our DFT code's and VASP's sizes differed by over a quarter at 3 of 36 sites of Pd and 12 of 55 of Pt.", "At Ti1, Ti2, Ti3, Pd1 and Pd2, a coarser mesh of k-points may change the gradient by up to a quarter, or by 0.04 × 10²¹ V/m² where it is small.", "Where the asymmetry is near 1, Vzz's sign and axis say little."]}, "run_times": {"this_property": ["Our DFT code, r²SCAN single point with electric field gradients, 2 runs (12 atoms, spin-polarised): 46 s (432 k-points) and 75 s (900 k-points) on 16 vCPUs (AMD EPYC)."]}}